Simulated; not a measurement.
{"material": "HfO2 with Si on 6.25% of the cation sites, with the dopants in quasi-random arrangement 3, stress-free", "wanted": "its permittivity, stiffness and piezoelectric constants", "series": ["HfO2 with 2 Si on cation sites, in a cell of 32 formula units, stress-free: the dopants' arrangement changes", "HfO2 with 2 X on cation sites, in a cell of 32 formula units, with the dopants in quasi-random arrangement 3, stress-free: the element X changes", "HfO2 with n Si on cation sites, in a cell of 32 formula units, with the dopants in quasi-random arrangement 3, stress-free: the number n changes"], "method": "Plane-wave PAW DFT in our DFT code, at 0 K, in a neutral periodic cell of 32 formula units, Hf30Si2O64, with a smooth cutoff centred at 570 eV (510 in HSE06). Structures were searched with the learned potential PET-MAD, and relaxed on the forces of r²SCAN+rVV10. The cations are in one fixed quasi-random arrangement. The search for the tetragonal phase leans against forms in which Hf and Zr lose their eighth bond, so such a form can lie lower. The cell's edges are relaxed and its angles held, but for the monoclinic one. Values in r²SCAN, PBEsol, LDA and HSE06 are each relaxed again in that functional, on its own lattice. Gaps are between the last filled and the first empty level on four k-points that include Γ, after a search for lower electronic states. Optical permittivities and Born charges are by perturbation theory, on k-points that our DFT code refines. The ions' harmonic response, the stiffness and the Berry phases are by finite differences on the k-point (¼, ¼, ¼), and in HSE06 on those four points.", "definitions": "Permittivities are relative and at fixed strain, stiffnesses are at fixed field, and piezoelectric constants are the proper ones. All are those of one domain, with no part from moving walls, hopping defects or a change of phase. Axes 1, 2 and 3 are x, y and z, which lie along or near each cell's a, b and c. In the polar phase a is the long axis, and c points along the polarisation as counted from the fluorite structure. The tetragonal phase has a cell like the fluorite's, and its fourfold axis is that of its largest shift, which is usually a. d33f is along c, with the plane across it clamped. A mean is a third of the trace. The effective polar frequency is that at which one vibration with all the Born charges' strength would give the ions' part of the permittivity. The shifts are means along axis 3, for a field or a strain along it, and linearity is tested only there. Coordinations are Hoppe's effective ones.", "known_errors": ["Mean errors of r²SCAN+rVV10 against measurements at room temperature, with marks that were set beforehand: monoclinic and polar fluorites' static permittivity, 17% on 4 values (mark 25%); bulk yttria-stabilised zirconia's static permittivity, 21% on 4 values (mark 20%) and 44% on 1 change with doping, which misses; doped tetragonal and cubic films' static permittivity, 41% on 6 values (mark 25%), which misses; yttria-stabilised zirconia's optical permittivity, 9% on 1 value (mark 10%).", "For HfO2 and its alloys alone, the sizes were off by these amounts: static permittivity −31 to +145% (8 values).", "For ZrO2 and its alloys alone, the sizes were off by these amounts: static permittivity −11 to +27% (6 values); optical permittivity +9% (1 value).", "Laboratories differ by up to about half on these permittivities. Stiffnesses, piezoelectric constants, strained films and uncompensated vacancies weren't checked against measurements.", "Against denser k-meshes, in one or two doped cells, the semilocal permittivities, stiffnesses and e33 moved by 0.2% at most, and the shears' e by under 2%, but the one k-point splits tetragonal HfO2's two equal principal values by up to 6%.", "In 16 polar cells VASP, along our DFT code's patterns of shifts, differed on average by 2.9% in the ions' part of ε33, 3.7% in e33 and 0.6% in C33.", "In 3 doped hafnias, the standard deviation between two or three quasi-random arrangements was 0 to 2% in the monoclinic phase's mean static permittivity, 1 to 5% in the polar one's, 18 to 39% in the tetragonal one's and 7 to 43% in e33.", "In 5 doped zirconias, the standard deviation between two or three quasi-random arrangements was 0 to 1% in the monoclinic phase's mean static permittivity, 1 to 10% in the polar one's, 2 to 7% in the tetragonal one's and 3 to 32% in e33."], "doubts": ["Some of these results are doubtful; see the notes after them."], "phases": {"polar orthorhombic (Pca2₁)": {"mean_static_permittivity": {"r²SCAN+rVV10": 21.3, "r²SCAN": 22.3, "PBEsol": 22.5, "LDA": 21.2, "HSE06": 22.1}, "static_permittivity_11_22_33": {"r²SCAN+rVV10": [19.0, 22.2, 22.7], "r²SCAN": [19.8, 23.6, 23.6], "PBEsol": [20.1, 23.8, 23.7], "LDA": [19.1, 22.5, 22.1], "HSE06": [19.4, 23.6, 23.2]}, "mean_optical_permittivity": {"r²SCAN+rVV10": 4.67, "r²SCAN": 4.64, "PBEsol": 5.07, "LDA": 5.09, "HSE06": 4.36}, "e33_C_per_m2": {"r²SCAN+rVV10": -1.03, "r²SCAN": -0.87, "PBEsol": -0.99, "LDA": -1.18, "HSE06": -0.82}, "e31_C_per_m2": {"r²SCAN+rVV10": -1.63, "r²SCAN": -1.95, "PBEsol": -1.62, "LDA": -1.29, "HSE06": -1.94}, "e32_C_per_m2": {"r²SCAN+rVV10": -1.45, "r²SCAN": -1.45, "PBEsol": -1.41, "LDA": -1.38, "HSE06": -1.36}, "e15_C_per_m2": {"r²SCAN+rVV10": -0.17, "r²SCAN": -0.25, "PBEsol": -0.16, "LDA": -0.09, "HSE06": -0.3}, "e24_C_per_m2": {"r²SCAN+rVV10": 0.74, "r²SCAN": 0.78, "PBEsol": 0.77, "LDA": 0.77, "HSE06": 0.79}, "d33_pm_per_V": {"r²SCAN+rVV10": -1.0, "r²SCAN": -0.5, "PBEsol": -0.9, "LDA": -1.7, "HSE06": -0.6}, "d31_pm_per_V": {"r²SCAN+rVV10": -3.2, "r²SCAN": -4.8, "PBEsol": -3.3, "LDA": -1.8, "HSE06": -5.3}, "d32_pm_per_V": {"r²SCAN+rVV10": -2.2, "r²SCAN": -2.0, "PBEsol": -2.2, "LDA": -2.2, "HSE06": -1.9}, "d15_pm_per_V": {"r²SCAN+rVV10": -1.9, "r²SCAN": -3.4, "PBEsol": -2.0, "LDA": -0.9, "HSE06": -4.8}, "d24_pm_per_V": {"r²SCAN+rVV10": 7.8, "r²SCAN": 8.6, "PBEsol": 8.8, "LDA": 8.3, "HSE06": 9.3}, "d33f_pm_per_V": {"r²SCAN+rVV10": -2.67, "r²SCAN": -2.3, "PBEsol": -2.68, "LDA": -3.07, "HSE06": -2.21}, "C11_C22_C33_GPa": {"r²SCAN+rVV10": [378, 390, 382], "r²SCAN": [343, 381, 375], "PBEsol": [360, 372, 366], "LDA": [403, 393, 384], "HSE06": [323, 375, 367]}, "C23_C13_C12_GPa": {"r²SCAN+rVV10": [134, 108, 147], "r²SCAN": [127, 93, 130], "PBEsol": [130, 107, 143], "LDA": [140, 125, 163], "HSE06": [116, 77, 117]}, "C44_C55_C66_GPa": {"r²SCAN+rVV10": [96, 91, 126], "r²SCAN": [93, 83, 113], "PBEsol": [88, 84, 119], "LDA": [94, 94, 131], "HSE06": [94, 80, 101]}, "Hill_bulk_and_shear_moduli_GPa": {"r²SCAN+rVV10": [214, 112], "r²SCAN": [198, 106], "PBEsol": [206, 105], "LDA": [226, 112], "HSE06": [183, 103]}, "gap_eV": {"r²SCAN+rVV10": 4.8, "r²SCAN": 4.81, "PBEsol": 4.19, "LDA": 4.17, "HSE06": 5.97}, "lattice_constants_A": {"r²SCAN+rVV10": [5.221, 4.98, 5.041], "r²SCAN": [5.239, 4.992, 5.058], "PBEsol": [5.219, 4.981, 5.039], "LDA": [5.171, 4.941, 4.993], "HSE06": [5.239, 4.996, 5.061]}, "what_explains_them_in_r²SCAN+rVV10": {"volume_per_cation_site_A3": 32.76, "density_g_per_cm3": 10.192, "by_element": {"Si": {"coordination": 4.6, "bond_A": 1.754, "bader_charge_e": 3.28, "mean_born_charge_e": 4.05, "shift_against_O_pm_per_MV_per_cm": 0.0, "shift_against_O_pm_per_percent_of_strain": -0.72}, "Hf": {"coordination": 6.7, "bond_A": 2.126, "bader_charge_e": 2.73, "mean_born_charge_e": 5.19, "shift_against_O_pm_per_MV_per_cm": 0.77, "shift_against_O_pm_per_percent_of_strain": -0.82}, "O": {"coordination": 3.1, "bond_A": 2.079, "bader_charge_e": -1.38, "mean_born_charge_e": -2.56}}, "largest_shear_stress_that_the_held_shape_leaves_GPa": 1.0, "anions'_mean_polar_shift_A": 0.254, "effective_polar_frequency_per_cm": 310, "ions'_part_of_the_permittivity_33": {"linear": 18.1, "between fields of ±1 MV/cm": 18.1}, "with_the_ions_clamped": {"e33_C_per_m2": 0.54, "C33_GPa": 450}, "ions'_part_of_e33_C_per_m2": {"linear": -1.57, "between strains of ±0.5%": -1.57}}}, "tetragonal (P4₂/nmc)": {"mean_static_permittivity": {"r²SCAN+rVV10": 44.7, "r²SCAN": 121.7, "PBEsol": 45.5, "LDA": 43.4, "HSE06": 76.2}, "static_permittivity's_principal_values": {"r²SCAN+rVV10": [19.0, 45.7, 69.4], "r²SCAN": [19.3, 45.6, 300.3], "PBEsol": [20.3, 47.2, 69.0], "LDA": [19.8, 46.3, 64.0], "HSE06": [19.4, 41.6, 167.5]}, "mean_optical_permittivity": {"r²SCAN+rVV10": 4.65, "r²SCAN": 4.62, "PBEsol": 5.05, "LDA": 5.07, "HSE06": 4.35}, "gap_eV": {"r²SCAN+rVV10": 5.04, "r²SCAN": 5.08, "PBEsol": 4.47, "LDA": 4.45, "HSE06": 6.24}, "lattice_constants_A": {"r²SCAN+rVV10": [5.188, 5.025, 5.043], "r²SCAN": [5.212, 5.037, 5.054], "PBEsol": [5.181, 5.024, 5.044], "LDA": [5.12, 4.984, 5.001], "HSE06": [5.205, 5.038, 5.056]}, "share_of_Hf_and_Zr_with_eight_bonds_of_those_that_vacancies_allow": {"r²SCAN+rVV10": 0.6, "r²SCAN": 0.53, "PBEsol": 0.53, "LDA": 0.63, "HSE06": 0.53}, "no_value": {"r²SCAN+rVV10": "It's unstable against some strain, so nothing that rests on its stiffness is given."}, "what_explains_them_in_r²SCAN+rVV10": {"volume_per_cation_site_A3": 32.87, "density_g_per_cm3": 10.159, "by_element": {"Si": {"coordination": 4.0, "bond_A": 1.672, "bader_charge_e": 3.31, "mean_born_charge_e": 3.87, "shift_against_O_pm_per_MV_per_cm": 0.48}, "Hf": {"coordination": 6.5, "bond_A": 2.123, "bader_charge_e": 2.74, "mean_born_charge_e": 5.21, "shift_against_O_pm_per_MV_per_cm": 4.47}, "O": {"coordination": 3.0, "bond_A": 2.065, "bader_charge_e": -1.39, "mean_born_charge_e": -2.57}}, "largest_shear_stress_that_the_held_shape_leaves_GPa": 1.6, "anions'_mean_tetragonal_shift_along_a_b_c_A": [0.31, 0.08, 0.0], "effective_polar_frequency_per_cm": 198, "ions'_part_of_the_permittivity_33": {"linear": 64.1, "between fields of ±1 MV/cm": 97.4}}}, "monoclinic (P2₁/c)": {"mean_static_permittivity": {"r²SCAN+rVV10": 17.7, "r²SCAN": 17.7, "PBEsol": 19.0, "LDA": 17.7, "HSE06": 17.2}, "static_permittivity's_principal_values": {"r²SCAN+rVV10": [14.9, 17.9, 20.3], "r²SCAN": [14.7, 18.0, 20.4], "PBEsol": [15.9, 19.0, 22.0], "LDA": [14.7, 18.1, 20.5], "HSE06": [14.4, 17.4, 19.7]}, "mean_optical_permittivity": {"r²SCAN+rVV10": 4.51, "r²SCAN": 4.48, "PBEsol": 4.89, "LDA": 4.93, "HSE06": 4.21}, "Hill_bulk_and_shear_moduli_GPa": {"r²SCAN+rVV10": [171, 92]}, "gap_eV": {"r²SCAN+rVV10": 4.39, "r²SCAN": 4.44, "PBEsol": 3.78, "LDA": 3.71, "HSE06": 5.61}, "lattice_constants_A": {"r²SCAN+rVV10": [5.291, 5.066, 5.124], "r²SCAN": [5.32, 5.087, 5.126], "PBEsol": [5.284, 5.066, 5.125], "LDA": [5.225, 5.019, 5.089], "HSE06": [5.322, 5.097, 5.122]}, "what_explains_them_in_r²SCAN+rVV10": {"angles_deg": [90.0, 90.0, 98.4], "volume_per_cation_site_A3": 33.96, "density_g_per_cm3": 9.831, "by_element": {"Si": {"coordination": 4.9, "bond_A": 1.776, "bader_charge_e": 3.28, "mean_born_charge_e": 4.21, "shift_against_O_pm_per_MV_per_cm": 0.71}, "Hf": {"coordination": 6.6, "bond_A": 2.117, "bader_charge_e": 2.72, "mean_born_charge_e": 5.11, "shift_against_O_pm_per_MV_per_cm": 0.51}, "O": {"coordination": 3.2, "bond_A": 2.081, "bader_charge_e": -1.38, "mean_born_charge_e": -2.53}}, "largest_shear_stress_that_the_held_shape_leaves_GPa": 1.5, "effective_polar_frequency_per_cm": 342, "ions'_part_of_the_permittivity_33": {"linear": 13.6, "between fields of ±1 MV/cm": 13.6}}}}, "changes": {"from": "HfO2 with Si on 6.25% of the cation sites, stress-free", "the polar phase's mean static permittivity": {"r²SCAN+rVV10": -2.2, "r²SCAN": -2.2, "PBEsol": -2.5, "LDA": -2.6, "HSE06": -2.0, "methods_agree_on_the_sign": "yes"}, "the polar phase's e33, in C/m²": {"r²SCAN+rVV10": 0.9, "r²SCAN": 1.21, "PBEsol": 0.85, "LDA": 0.6, "HSE06": 1.58, "methods_agree_on_the_sign": "yes"}, "the polar phase's d33 with its plane clamped, in pm/V": {"r²SCAN+rVV10": 2.28, "r²SCAN": 3.27, "PBEsol": 2.24, "LDA": 1.39, "HSE06": 4.7, "methods_agree_on_the_sign": "yes"}, "the tetragonal phase's mean static permittivity": {"r²SCAN+rVV10": 0.3, "r²SCAN": 15.6, "PBEsol": 0.3, "LDA": 0.0, "HSE06": -3.5, "methods_agree_on_the_sign": "no", "note": "In at least one method the other case's tetragonal cell is far from its pure phase and is stable only as it's held."}, "the monoclinic phase's mean static permittivity": {"r²SCAN+rVV10": 0.7, "r²SCAN": 0.4, "PBEsol": 1.0, "LDA": 0.4, "HSE06": 0.5, "methods_agree_on_the_sign": "yes"}}, "r²SCAN+rVV10_structure_of_the_polar_phase": {"cell_A": [[10.441, 0.0, 0.0], [0.0, 9.959, 0.0], [0.0, 0.0, 10.082]], "fractional_positions": {"Si": "0.9718 0.0239 0.9637; 0.7226 0.7260 0.4630", "Hf": "0.9799 0.9864 0.5139; 0.0172 0.7700 0.7678; 0.0197 0.7566 0.2518; 0.9827 0.4895 0.9999; 0.9878 0.5029 0.4920; 0.0175 0.2724 0.7430; 0.0134 0.2439 0.2492; 0.7626 0.9897 0.7532; 0.7676 0.9748 0.2641; 0.7369 0.7620 0.0113; 0.7662 0.5015 0.7476; 0.7696 0.4801 0.2449; 0.7380 0.2527 0.9954; 0.7336 0.2601 0.4996; 0.4844 0.9906 0.0055; 0.4860 0.9901 0.5050; 0.5227 0.7672 0.7496; 0.5116 0.7566 0.2533; 0.4861 0.4910 0.0019; 0.4855 0.4934 0.4987; 0.5170 0.2635 0.7493; 0.5187 0.2542 0.2501; 0.2682 0.9967 0.7554; 0.2660 0.9868 0.2552; 0.2351 0.7614 0.0069; 0.2310 0.7608 0.5095; 0.2697 0.4986 0.7523; 0.2636 0.4847 0.2496; 0.2344 0.2529 0.9958; 0.2332 0.2590 0.5015", "O": "0.8781 0.8776 0.9041; 0.8921 0.8701 0.6537; 0.8474 0.8356 0.4103; 0.8669 0.8309 0.1540; 0.9333 0.5968 0.8222; 0.8108 0.6103 0.5478; 0.9357 0.5805 0.3086; 0.8129 0.5801 0.0635; 0.8673 0.3595 0.8690; 0.8852 0.3740 0.6189; 0.8690 0.3445 0.3699; 0.8848 0.3444 0.1205; 0.9369 0.1018 0.8213; 0.8161 0.0960 0.5758; 0.9337 0.0719 0.3232; 0.8330 0.0757 0.0541; 0.6200 0.8956 0.8855; 0.6210 0.9164 0.6390; 0.6215 0.8735 0.3898; 0.6293 0.8982 0.1353; 0.6911 0.6723 0.8174; 0.5831 0.6754 0.5515; 0.6867 0.6527 0.3172; 0.5682 0.6606 0.0732; 0.6207 0.4003 0.8737; 0.6342 0.4039 0.6231; 0.6185 0.3934 0.3725; 0.6348 0.3898 0.1225; 0.6855 0.1660 0.8147; 0.5624 0.1699 0.5643; 0.6861 0.1537 0.3201; 0.5734 0.1585 0.0684; 0.3675 0.8593 0.8789; 0.3813 0.8554 0.6291; 0.3654 0.8509 0.3794; 0.3862 0.8528 0.1279; 0.4402 0.5930 0.8184; 0.3263 0.5953 0.5735; 0.4338 0.5842 0.3169; 0.3158 0.5882 0.0717; 0.3676 0.3588 0.8766; 0.3834 0.3591 0.6262; 0.3680 0.3528 0.3769; 0.3851 0.3515 0.1253; 0.4354 0.0954 0.8244; 0.3170 0.0894 0.5709; 0.4400 0.0819 0.3176; 0.3165 0.0878 0.0728; 0.1056 0.9199 0.8978; 0.1349 0.8988 0.6383; 0.1120 0.8905 0.3879; 0.1445 0.8769 0.1441; 0.1884 0.6730 0.8224; 0.0656 0.6638 0.5808; 0.1811 0.6479 0.3351; 0.0680 0.6549 0.0724; 0.1183 0.4028 0.8727; 0.1375 0.4017 0.6218; 0.1139 0.3873 0.3725; 0.1318 0.3789 0.1232; 0.1862 0.1714 0.8103; 0.0638 0.1632 0.5684; 0.1835 0.1568 0.3185; 0.0620 0.1358 0.0532"}}, "notes_on_the_results": {"doubts": ["In every method the tetragonal cell has distorted with the cell's own period, and only 53 to 63% of the Hf and Zr that could have eight bonds keep them. That can halve its permittivity.", "In r²SCAN+rVV10 the tetragonal cell would deform if it were wholly free, so its permittivity is only that of a held cell. The other methods weren't tested for that.", "The tetragonal phase's ions don't respond linearly to fields of ±1 MV/cm in r²SCAN+rVV10, so its linear values may hold only for much smaller ones.", "The methods disagree widely on the tetragonal phase's mean static permittivity: from 43.4 to 121.7."]}, "run_times": ["one phase's search with PET-MAD, and its r²SCAN+rVV10 relaxations in our DFT code, 3 runs (96 atoms): 248 to 654 s each on 4 vCPUs (AMD EPYC).", "one phase's search with PET-MAD, and its r²SCAN+rVV10 relaxations in our DFT code, 3 runs (96 atoms): 890 to 1,086 s each on 8 vCPUs (AMD EPYC).", "r²SCAN+rVV10 relaxations and responses to fields and strains, for 3 phases, in our DFT code (96 atoms): 4,446 s on 16 vCPUs (AMD EPYC).", "the phases relaxed again in r²SCAN, in our DFT code, with steps from PET-MAD (96 atoms): 155 s on 8 vCPUs (AMD EPYC).", "r²SCAN relaxations and responses to fields and strains, for 3 phases, in our DFT code (96 atoms): 2,021 s on 16 vCPUs (AMD EPYC).", "the phases relaxed again in PBEsol, in our DFT code, with steps from PET-MAD (96 atoms): 211 s on 8 vCPUs (AMD EPYC).", "PBEsol relaxations and responses to fields and strains, for 3 phases, in our DFT code (96 atoms): 1,404 s on 16 vCPUs (AMD EPYC).", "the phases relaxed again in LDA, in our DFT code, with steps from PET-MAD (96 atoms): 191 s on 8 vCPUs (AMD EPYC).", "LDA relaxations and responses to fields and strains, for 3 phases, in our DFT code (96 atoms): 1,272 s on 16 vCPUs (AMD EPYC).", "HSE06 relaxations and responses to fields and strains, for 3 phases, in our DFT code (96 atoms): 491 s on one H200."]}